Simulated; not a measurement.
{"formula": "Sb2CNH3F14", "space_group": "P2_1/m", "property": "effective masses", "method": {"name": "r²SCAN+rVV10 without spin–orbit coupling or phonons, as the bare bands' conductivity masses, averaged over each edge's carriers at 300 K", "program": "The DFT code and BoltzTraP2 26.3.1"}, "notes": ["A carrier's mass is the harmonic mean over directions.", "The distance to the next band is the least at one k-point, among the states within 0.1 eV of the edge.", "A density-of-states mass gives the effective density of states at 300 K, and can lie under the conductivity mass where a band isn't parabolic.", "Values are capped at 50 mₑ. A heavier mass is only rough, and the interpolation's noise can make it far too light.", "Coordinates of k are in the reciprocal axes of the conventional cell.", "The remaining notes are on the crystal's structure and ground state.", "In a crystal of molecules, the gap in r²SCAN+rVV10 was typically 35 to 45% narrower than by G₀W₀ in our tests."], "caution": "Some of these results are doubtful; see the notes after them.", "values": {"electron_mass_mₑ": 1.1, "electron_masses_by_direction_mₑ": {"at 8° from [10−1]": 1.0, "along b": 1.1, "at 21° from [101]": 1.4}, "electron_density_of_states_mass_mₑ": 1.1, "effective_density_of_conduction_states_at_300_K_per_cm3": 2.8e+19, "conduction_bottom_at": "Γ", "distance_to_the_next_conduction_band_eV": 0.57, "hole_mass_mₑ": 37, "hole_masses_by_direction_mₑ": {"along a": 21, "along b": 31, "normal to the ab plane": "over 50"}, "hole_density_of_states_mass_mₑ": 18, "effective_density_of_valence_states_at_300_K_per_cm3": 1.9e+21, "valence_top_at": "zone-boundary point k = (0.5, 0, −0.5)", "distance_to_the_next_valence_band_eV": 0.0}, "structure": {"cell": {"a": 7.408, "b": 7.47, "c": 9.414, "beta": 100.59}, "sites": [["Sb", "2e", -0.0039, 0.25, 0.3406], ["Sb", "2e", 0.2516, 0.25, 0.0194], ["C", "2e", 0.5422, 0.25, 0.614], ["N", "2e", 0.7099, 0.25, 0.7267], ["H", "2e", 0.6747, 0.25, 0.8273], ["H", "4f", 0.2136, 0.6376, 0.2852], ["F", "2e", 0.0393, 0.25, 0.1331], ["F", "2e", 0.0597, 0.25, 0.859], ["F", "2e", 0.4158, 0.25, 0.1952], ["F", "2e", 0.4367, 0.25, 0.9078], ["F", "2e", 0.5906, 0.25, 0.4858], ["F", "2e", 0.9787, 0.25, 0.5362], ["F", "4f", 0.1769, 0.5711, 0.7159], ["F", "4f", 0.1833, 0.074, 0.3689], ["F", "4f", 0.235, -0.0006, 0.0323], ["F", "4f", 0.4465, 0.105, 0.6294]], "relaxed_in": "r²SCAN+rVV10", "starting_structure": "a calculated one from the Materials Project"}, "ground_state": {"method": "r²SCAN+rVV10", "program": "dft", "energy_above_hull_meV_per_atom": 18, "magnetic_order": "none"}, "notes_on_the_results": {"notes": ["Holes, whose edge lies at the zone-boundary point k = (0.5, 0, −0.5): 20.8 mₑ along a, 30.6 along b and 860 normal to the ab plane, with a harmonic mean of 36.7. Their density-of-states mass, with all bands and valleys, is 17.9 mₑ. At the edge's own wavevector, the next band lies 0.08 eV lower. Among the states within 0.1 eV of the edge, that vertical distance falls to zero."], "on_the_method": {"known_error": "We have no test on crystals of molecules or on bands as narrow as its holes', whose masses depend strongly on the functional, and whose real carriers often hop as small polarons."}}, "run_times": {"this_property": ["r²SCAN+rVV10 single point with band energies, 5 runs (42 atoms, 3×3×3 k-mesh): from 22 s (bands at 39 k-points) to 91 s (bands at 320 k-points) on 16 vCPUs (Intel Xeon), summing to 3.8 min.", "BoltzTraP2, band interpolation and Boltzmann transport (42 atoms, 14 bands, 325 irreducible k-points): 5 s on 4 vCPUs (AMD EPYC).", "Together these used 61 vCPU-minutes."]}}